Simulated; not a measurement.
{"formula": "Nd4InSbS9", "space_group": "P4_32_12", "property": "a calculation that gave no result", "of": "relaxed structure and ground state", "method": {"name": "BEEF-vdW", "program": "VASP 6.6.1", "in_general": "The crystal is relaxed with density functional theory in VASP, a plane-wave PAW code, using BEEF-vdW, a nonlocal van der Waals functional that was trained on molecules, solids and surfaces, with spin. DFT starts from a learned potential's guess (PET-MAD or PET-OMat) where that lies near the starting structure, and from the starting structure too where the guess goes far. A few collinear magnetic orders are tried wherever a moment survives, and the relaxation keeps the starting symmetry unless such an order lowers it. All this is at 0 K, for perfectly ordered crystals, without zero-point energy, spin–orbit coupling or a Hubbard U. VASP gives the energies, forces and stresses, and our own optimiser moves the atoms and the cell, with the stress corrected for the finite cutoff."}, "notes": ["Its times may leave out other runs that it had begun."], "structure": {"relaxed_in": null, "starting_structure": "a measured one from the Crystallography Open Database", "before_relaxation": {"space_group": "P4_32_12", "cell": {"a": 10.072, "c": 27.829}, "sites": [["Nd", "8b", 0.0016, 0.233, 0.3007], ["Nd", "8b", 0.0103, 0.3494, 0.4472], ["Nd", "8b", 0.0562, 0.7277, 0.5924], ["Nd", "8b", 0.0597, 0.2756, 0.5883], ["In", "8b", 0.013, 0.7957, 0.4531], ["Sb", "8b", 0.0092, 0.1414, 0.8054], ["S", "4a", 0.193, 0.193, 0], ["S", "4a", 0.8165, 0.8165, 0], ["S", "8b", 0.001, 0.4967, 0.7814], ["S", "8b", 0.0036, 0.6021, 0.401], ["S", "8b", 0.0047, 0.9904, 0.3989], ["S", "8b", 0.0099, 0.1771, 0.7112], ["S", "8b", 0.02, 0.812, 0.7003], ["S", "8b", 0.1766, 0.7015, 0.8736], ["S", "8b", 0.1899, 0.2981, 0.372], ["S", "8b", 0.1975, 0.7934, 0.9943]]}}, "notes_on_the_results": {"notes": ["It was stopped before it finished."]}, "run_times": {"this_calculation": ["The learned potential PET-OMat, first guess at the structure, which DFT may not use (120 atoms): 18 s on 4 vCPUs (Intel Xeon).", "VASP, BEEF-vdW single point, 2 runs (120 atoms): 83 min (4 k-points, spin-polarised, light settings) and 2.2 h (8 k-points) on 32 vCPUs (AMD EPYC).", "The learned potential PET-OMat, finite-difference Hessian to precondition DFT's relaxation (120 atoms): 34 s on 4 vCPUs (AMD EPYC).", "VASP, BEEF-vdW relaxation (120 atoms, 4 k-points, 3 steps): 3.7 h on 32 vCPUs (AMD EPYC).", "VASP, BEEF-vdW single point with band energies, unfinished (120 atoms, 8 k-points): 10 h on 32 vCPUs (AMD EPYC).", "Together these used 550 vCPU-hours."]}}